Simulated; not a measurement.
{"formula": "HgSe", "space_group": "Pmmn", "property": "plasma frequency and Fermi velocity", "method": {"name": "r²SCAN+rVV10", "program": "The DFT code and BoltzTraP2 26.3.1", "known_error": "In our tests on 28 metals, its plasma frequencies missed the measured ones by 13% in the median and were mostly too high, most of all in the magnets Fe and FeSn, at 1.7 and 2.6 times the measured."}, "caution": "Some of these results are doubtful; see the notes after them.", "values": {"plasma_frequency_eV": null, "rms_fermi_velocity_1e5_m_per_s": null, "resistivity_times_mean_free_path_1e-16_ohm_m2": null}, "structure": {"origin_choice": 2, "cell": {"a": 4.344, "b": 12.876, "c": 5.981}, "sites": [["Hg", "2a", 0.25, 0.25, 0.0054], ["Hg", "4e", 0.25, 0.6089, 0.577], ["Se", "2b", 0.25, 0.75, 0.263], ["Se", "4e", 0.25, 0.064, 0.1987]], "relaxed_in": "r²SCAN+rVV10", "starting_structure": "a calculated one from the Alexandria database"}, "ground_state": {"method": "r²SCAN+rVV10", "program": "dft", "energy_above_hull_meV_per_atom": 77, "magnetic_order": "none"}, "notes_on_the_results": {"notes": ["BoltzTraP2 interpolated the bands from 13860 irreducible k-points. The sums over the Fermi surface are at 300 K, without spin–orbit coupling. The plasma frequency is Drude's, unscreened. All electrons are taken to have one mean free path λ, which isn't calculated. Correlations that make electrons heavier are left out. The figures below failed a check, so they are only a guide, and aren't given as values.", "The plasma frequency is 0.20 eV along a, 0.09 along b and 0.08 along c, with a root mean square of 0.14. The root-mean-square velocity is 4.77 × 10⁵ m/s. On their own k-mesh, these sums have 0.001 states per eV and atom at the Fermi level.", "The resistivity times λ is 7300 × 10⁻¹⁶ Ω m² along a, 30000 along c and 32000 along b, with a harmonic mean of 15000. A product of over 999 isn't given as a value, since it is only rough, and the k-mesh's noise can make it far too low.", "With under 0.02 states per eV and atom at the Fermi level the sums are unsure, since the k-meshes may miss or misjudge such small pockets of carriers. The valence and conduction bands overlap by next to nothing, if at all, so the number of carriers depends strongly on the temperature.", "A plasma frequency under 0.2 eV may be mostly the k-mesh's noise.", "The remaining notes are on the crystal's structure and ground state.", "The crystal's relaxation moved far from the starting structure.", "The crystal lies 77 meV per atom above another structure of this formula, one from the Materials Project in space group P3_221.", "Another structure of this formula, a measured one (COD 9000047) in space group F-43m, lies 53 meV per atom below the crystal.", "The ground state's bands, in r²SCAN+rVV10, touch or overlap only slightly, and that functional can close a real gap."]}, "run_times": {"this_property": ["r²SCAN+rVV10 single point with band energies, 22 runs (12 atoms, 140 k-points): from 16 s (bands at 50 k-points) to 1.8 min (bands at 1,905 k-points) on 16 vCPUs, summing to 23 min.", "BoltzTraP2, band interpolation and Boltzmann transport, 5 runs (12 atoms, 4 bands): from 2 s (125 irreducible k-points) to 18 s (1,905 irreducible k-points) on 4 vCPUs (AMD EPYC), summing to 31 s.", "BoltzTraP2, band interpolation and Boltzmann transport, 2 runs (12 atoms, 4 bands): 86 s (5,168 irreducible k-points) and 12 min (13,860 irreducible k-points) on 32 vCPUs (AMD EPYC).", "Together these used 13 vCPU-hours."]}}